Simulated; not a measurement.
{"formula": "GaAlSb2", "space_group": "P-4m2", "property": "a dopant's or impurity's charge states, levels and formation energy", "of": {"defect": "Bi on Al's site"}, "series": ["Guests on Al's site in GaAlSb2 (P-4m2)", "Bi on Al's site in different crystals"], "results": {"r²SCAN+rVV10": {"method": {"name": "r²SCAN+rVV10 supercell at one k-point, searched from several starting structures in PBEsol, corrected for its size, and set against HSE06's band edges, with the energies of the states that are stable or nearly so from a larger supercell of 96 atoms at four k-points", "program": "VASP 6.6.1 for the supercells and the alignment of the band edges, and our DFT code for the host's permittivities, gap in HSE06 and competing phases, with our own scripts for the search, the relaxations and the size correction", "known_error": "As it's run here, against 16 measured levels of s and p elements on a site (12 in Si or Ge), this method was 0.09 eV off on average, or 7% of the gap (34% at worst), where guessing mid-gap is 31% off. That passed our mark. It gave no value for 2 more. The tests of the method as it's run here weren't blind: the calculation, and our rules for which values count, were refined after results on those cases had been seen, though nothing was fitted to them. Formation energies were checked only for 8 interstitial 3d metals in Si, and were 0.43 eV (16%) from measured ones on average, and mostly too low.", "formation_energies": "They are VASP's, all lowered by 0.01 eV, which is our DFT code's difference from it on single points at a charge of +1, each with its own elements. That is because VASP's PAW files here are lighter."}, "values": {"host_band_gap_in_HSE06_eV": 1.09, "stable_charges": [2, 1, 0], "transition_levels": [{"charges": "+2/+1", "above_valence_band_eV": 0.17, "below_conduction_band_eV": 0.92}, {"charges": "+1/0", "above_valence_band_eV": 0.62, "below_conduction_band_eV": 0.47}], "formation_energy_with_fermi_level_at_valence_band_top_eV": {"+2": 0.67, "+1": 0.84, "0": 1.46, "-1": 3.12, "-2": 4.54}, "formation_energy_with_fermi_level_in_mid_gap_eV": 1.39, "growth_for_these_energies": {"favours_the_defect": "most", "chemical_potentials_from_elements_at_0_K_eV": {"Bi": -0.03, "Al": -0.48}, "in_equilibrium_with": ["solid BiSb from the Materials Project", "solid AlSb from the Materials Project"]}, "unpaired_electrons": {"+2": 0, "+1": 1, "0": 0}, "capture_of_a_carrier": {"check_of_the_relaxation_energy": {"method": "r²SCAN+rVV10 in VASP, on its own structures, corrected for each cell's size", "in_the_first_supercell_at_one_k_point_eV": 0.07, "in_96_atoms_with_four_k_points_eV": 0.06}, "charge_before": 0, "captures": "hole", "zero_phonon_line_eV": 0.62, "relaxation_energy_eV": 0.07, "mean_phonon_energy_meV": null, "huang_rhys_factor": null, "classical_barrier_to_nonradiative_capture_eV": null, "emission_peak_if_radiative_eV": 0.55, "emission_width_at_300_K_eV": 0.14}}, "bader_charges": {"method": "Bader's partition of r²SCAN+rVV10's density in our DFT code, on VASP's structures and spins, in units of e. They are usually much smaller than formal charges.", "by_the_cell's_charge": {"+2": {"guest": 0.18, "atom_that_it_replaces": 1.84, "nearest_neighbours": [{"element": "Sb", "count": 4, "mean_charge": -0.55, "in_the_perfect_crystal": -1.12}]}, "+1": {"guest": 0.27, "atom_that_it_replaces": 1.84, "nearest_neighbours": [{"element": "Sb", "count": 4, "mean_charge": -0.67, "in_the_perfect_crystal": -1.12}]}, "0": {"guest": 0.35, "atom_that_it_replaces": 1.84, "nearest_neighbours": [{"element": "Sb", "count": 4, "mean_charge": -0.79, "in_the_perfect_crystal": -1.12}]}}}, "second_code": {"method": "Our DFT code repeated the stable states in r²SCAN+rVV10 as single points on VASP's structures and spins, with its own PAW files and its own energies of the elements. It then searched each for a lower electronic state, with the spin free and the atoms held. The structures, the band edges, any change in a larger supercell and any hydrogen-like estimate are taken from the first calculation, so those aren't checked.", "levels_above_valence_band": {"(+2/+1)": {"VASP_eV": 0.17, "dft_eV": 0.18, "difference_as_percent_of_the_gap": 0.9}, "(+1/0)": {"VASP_eV": 0.62, "dft_eV": 0.63, "difference_as_percent_of_the_gap": 1.2}}, "formation_energy_from_the_elements_in_mid_gap": {"VASP_eV": 1.84, "dft_eV": 1.84, "difference_as_percent": -0.5}, "search_by_charge": {"+2": "It found no state more than 0.05 eV lower.", "+1": "It found no state more than 0.05 eV lower.", "0": "It found no state more than 0.05 eV lower."}}, "g0w0": {"method": "Our DFT code ran G₀W₀ from r²SCAN, without spin–orbit coupling, on the host's own cell, with a k-mesh of 5×5×3, and on the defect's closed shells, with the supercell's 48 sites and one k-point. A closed shell's quasiparticle gives the level with the atoms held, and our own code corrects that for the cell's size, taking its charge as a point. VASP's energy of the relaxation that follows is added where an electron leaves, and subtracted where one arrives. A level that takes several electrons at once is the mean of its steps. These levels weren't converged in the cell's size or checked against measurements, and a d or f level can depend strongly on the functional from which G₀W₀ starts.", "host's_gap_eV": 1.2, "levels": {"(+2/+1)": {"r²SCAN+rVV10's_level_as_percent_of_HSE06's_gap": 15, "G₀W₀'s_level_above_its_valence_band_eV": 0.19, "as_percent_of_its_gap": 16, "steps": [{"from_charge": 2, "to_charge": 1, "G₀W₀'s_level_with_the_atoms_held_eV": 0.25, "r²SCAN+rVV10's_relaxation_energy_eV": 0.08, "change_in_a_larger_supercell_eV": 0.02}]}, "(+1/0)": {"r²SCAN+rVV10's_level_as_percent_of_HSE06's_gap": 57, "G₀W₀'s_level_above_its_valence_band_eV": 0.63, "as_percent_of_its_gap": 52, "steps": [{"from_charge": 0, "to_charge": 1, "G₀W₀'s_level_with_the_atoms_held_eV": 0.54, "r²SCAN+rVV10's_relaxation_energy_eV": 0.07, "change_in_a_larger_supercell_eV": 0.02}]}}}}, "HSE06": {"method": {"name": "HSE06 supercell at one k-point, with the atoms relaxed from where r²SCAN+rVV10 left them after a search in PBEsol, and corrected for its size, with r²SCAN+rVV10's changes of energy in a larger supercell of 96 atoms at four k-points", "program": "Our DFT code, after the semilocal runs in VASP 6.6.1, with our own scripts for the search, the relaxations and the size correction", "known_error": "As it's run here, against 18 measured levels of s and p elements on a site (13 in Si or Ge), this method was 0.08 eV off on average, or 9% of the gap (36% at worst), and mostly too high, where guessing mid-gap is 32% off. That passed our mark. The tests of the method as it's run here weren't blind: the calculation, and our rules for which values count, were refined after results on those cases had been seen, though nothing was fitted to them."}, "values": {"host_band_gap_eV": 1.09, "stable_charges": [2, 1, 0], "transition_levels": [{"charges": "+2/+1", "above_valence_band_eV": 0.17, "below_conduction_band_eV": 0.92}, {"charges": "+1/0", "above_valence_band_eV": 0.59, "below_conduction_band_eV": 0.5}], "capture_of_a_carrier": {"check_of_the_relaxation_energy": {"method": "r²SCAN+rVV10 in VASP, on its own structures, corrected for each cell's size", "in_the_first_supercell_at_one_k_point_eV": 0.07, "in_96_atoms_with_four_k_points_eV": 0.06}, "charge_before": 0, "captures": "hole", "zero_phonon_line_eV": 0.59, "relaxation_energy_eV": 0.08, "mean_phonon_energy_meV": null, "huang_rhys_factor": null, "classical_barrier_to_nonradiative_capture_eV": null, "emission_peak_if_radiative_eV": 0.51, "emission_width_at_300_K_eV": 0.15}}}, "DD-RSH-CAM": {"method": {"name": "DD-RSH-CAM supercell at one k-point, with the atoms relaxed from where r²SCAN+rVV10 left them after a search in PBEsol, and corrected for its size, with r²SCAN+rVV10's changes of energy in a larger supercell of 96 atoms at four k-points", "program": "Our DFT code, after the semilocal runs in VASP 6.6.1, with our own scripts for the search, the relaxations and the size correction", "known_error": "As it's run here, against 16 measured levels of s and p elements on a site (13 in Si or Ge), this method was 0.10 eV off on average, or 10% of the gap (42% at worst), and mostly too high, where guessing mid-gap is 31% off. That passed our mark. It gave no value for 2 more. The tests of the method as it's run here weren't blind: the calculation, and our rules for which values count, were refined after results on those cases had been seen, though nothing was fitted to them."}, "values": {"host_band_gap_eV": 1.16, "stable_charges": [2, 1, 0], "transition_levels": [{"charges": "+2/+1", "above_valence_band_eV": 0.19, "below_conduction_band_eV": 0.97}, {"charges": "+1/0", "above_valence_band_eV": 0.6, "below_conduction_band_eV": 0.56}], "capture_of_a_carrier": {"check_of_the_relaxation_energy": {"method": "r²SCAN+rVV10 in VASP, on its own structures, corrected for each cell's size", "in_the_first_supercell_at_one_k_point_eV": 0.07, "in_96_atoms_with_four_k_points_eV": 0.06}, "charge_before": 0, "captures": "hole", "zero_phonon_line_eV": 0.6, "relaxation_energy_eV": 0.08, "mean_phonon_energy_meV": null, "huang_rhys_factor": null, "classical_barrier_to_nonradiative_capture_eV": null, "emission_peak_if_radiative_eV": 0.52, "emission_width_at_300_K_eV": 0.15}}}}, "agreement": "The functionals r²SCAN+rVV10, HSE06 and DD-RSH-CAM agree that this defect can turn positive (a donor level), and that it is stable at a charge of +2, +1 and 0. A level counts here however deep it is, and needn't dope the crystal. Of the levels that can be compared, (+1/0) differs most: r²SCAN+rVV10, HSE06 and DD-RSH-CAM put it 57%, 54% and 52% of the way up their gaps, and differ by 5% of the gap. These results aren't independent: the hybrids start from r²SCAN+rVV10's structures and spins, or from each other's, and try no other charge, and r²SCAN+rVV10 takes HSE06's band edges.", "formation_energy_from_the_elements_in_mid_gap": {"about": "The guest comes from its element at 0 K, and any atom that it replaces returns to its own, so no compound limits their chemical potentials. The Fermi level is in the middle of HSE06's gap, and each method has its own lowest charge there. The elements have r²SCAN's structures and magnetic orders in each method, but for weak moments and moves worth under 0.05 eV, and any change that r²SCAN found in a larger supercell is added in each. Unless it's noted otherwise, the r²SCAN and rev-vdW-DF2 values are VASP's, shifted by our DFT code's difference from it on single points in r²SCAN. The HSE06 value comes from the same code and supercells as its levels, with no dispersion forces. The rev-vdW-DF2 value comes from single points in VASP on r²SCAN's structures and spins, at each charge within 0.5 eV of the lowest in r²SCAN. HSE06's and rev-vdW-DF2's formation energies haven't been checked against measurements.", "r²SCAN+rVV10": {"program": "VASP, shifted towards our DFT code", "charge": 1, "energy_eV": 1.84}, "HSE06": {"program": "our DFT code", "charge": 1, "energy_eV": 2.02, "by_charge_with_fermi_level_at_valence_band_top_eV": {"+2": 1.3, "+1": 1.48, "0": 2.06}}, "rev-vdW-DF2": {"program": "VASP, shifted towards our DFT code", "charge": 1, "energy_eV": 1.86}, "agreement": {"on_the_sign": "they agree", "spread_eV": 0.18, "spread_as_percent_of_the_mean_size": 9}}, "explaining_quantities": {"about": "These are for the first supercell, and the charges that came out stable, except those whose energy is only an estimate. Each functional relaxes from the last one's structure, and stops once it's predicted to gain under 8 meV more (16 in r²SCAN, after its first step), so distances may be a few hundredths of an Å off its own minimum, or still the last one's. One k-point can split bonds that should be equal, by as much as 6% for a soft centre in a narrow gap, and so a splitting of that size doesn't show a real distortion. A guest's move off its site may be false too. Orbitals are Kohn–Sham ones at the supercell's one k-point, which misses the band edges, and count from that functional's own valence-band top with no correction for the cell's charge, so they aren't transition levels. The nearest atoms needn't all be bonded.", "host_band_edges_on_r²SCAN+rVV10's_structure_with_the_mean_potentials_aligned": {"r²SCAN+rVV10": {"valence_band_top_eV": 0.0, "conduction_band_bottom_eV": 0.73}, "HSE06": {"valence_band_top_eV": -0.23, "conduction_band_bottom_eV": 0.86}}, "host_static_permittivity_in_r²SCAN_principal_values": [13.6, 13.6, 13.6], "r²SCAN+rVV10": {"moments_and_shares": "within VASP's atomic spheres", "nearest_atoms_of_the_replaced_atom_Å": {"Sb": [2.66, 2.66, 2.66, 2.66]}, "by_charge": {"+2": {"no_atom_moved_in_this_functional": true, "nearest_atoms_Å": {"Sb": [2.9, 2.9, 2.91, 2.91]}, "guest_off_its_site_Å": 0.03, "largest_move_of_a_host_atom_Å": 0.27, "the_cell's_moment_μB": 0, "highest_filled_orbital": {"eV": -0.26, "percent_on_the_guest": 2}, "lowest_empty_orbital": {"eV": 0.29, "percent_on_the_guest": 16}}, "+1": {"no_atom_moved_in_this_functional": true, "nearest_atoms_Å": {"Sb": [2.94, 2.94, 2.94, 2.94]}, "guest_off_its_site_Å": 0.04, "largest_move_of_a_host_atom_Å": 0.31, "the_cell's_moment_μB": 1, "moment_on_the_guest_μB": -0.03, "highest_filled_orbital": {"eV": 0.19, "percent_on_the_guest": 16}, "lowest_empty_orbital": {"eV": 0.53, "percent_on_the_guest": 16}}, "0": {"no_atom_moved_in_this_functional": true, "nearest_atoms_Å": {"Sb": [2.97, 2.97, 2.98, 2.99]}, "guest_off_its_site_Å": 0.05, "largest_move_of_a_host_atom_Å": 0.35, "the_cell's_moment_μB": 0, "highest_filled_orbital": {"eV": 0.43, "percent_on_the_guest": 16}, "lowest_empty_orbital": {"eV": 1.41, "percent_on_the_guest": 3}}}}, "HSE06": {"moments_and_shares": "Hirshfeld's and Voronoi's, in our DFT code", "nearest_atoms_of_the_replaced_atom_Å": {"Sb": [2.65, 2.65, 2.66, 2.66]}, "by_charge": {"+2": {"nearest_atoms_Å": {"Sb": [2.88, 2.88, 2.89, 2.89]}, "guest_off_its_site_Å": 0.02, "largest_move_of_a_host_atom_Å": 0.24, "the_cell's_moment_μB": 0, "highest_filled_orbital": {"eV": -0.3, "percent_on_the_guest": 1}, "lowest_empty_orbital": {"eV": 0.65, "percent_on_the_guest": 10}}, "+1": {"no_atom_moved_in_this_functional": true, "nearest_atoms_Å": {"Sb": [2.93, 2.93, 2.94, 2.94]}, "guest_off_its_site_Å": 0.04, "largest_move_of_a_host_atom_Å": 0.31, "the_cell's_moment_μB": 1, "moment_on_the_guest_μB": 0.04, "highest_filled_orbital": {"eV": 0.31, "percent_on_the_guest": 9}, "lowest_empty_orbital": {"eV": 0.84, "percent_on_the_guest": 9}}, "0": {"no_atom_moved_in_this_functional": true, "nearest_atoms_Å": {"Sb": [2.97, 2.97, 2.97, 2.98]}, "guest_off_its_site_Å": 0.05, "largest_move_of_a_host_atom_Å": 0.35, "the_cell's_moment_μB": 0, "highest_filled_orbital": {"eV": 0.51, "percent_on_the_guest": 9}, "lowest_empty_orbital": {"eV": 1.79, "percent_on_the_guest": 3}}}}, "DD-RSH-CAM": {"moments_and_shares": "Hirshfeld's and Voronoi's, in our DFT code", "nearest_atoms_of_the_replaced_atom_Å": {"Sb": [2.65, 2.65, 2.65, 2.65]}, "by_charge": {"+2": {"no_atom_moved_in_this_functional": true, "nearest_atoms_Å": {"Sb": [2.89, 2.89, 2.9, 2.9]}, "guest_off_its_site_Å": 0.03, "largest_move_of_a_host_atom_Å": 0.27, "the_cell's_moment_μB": 0, "highest_filled_orbital": {"eV": -0.3, "percent_on_the_guest": 1}, "lowest_empty_orbital": {"eV": 0.67, "percent_on_the_guest": 9}}, "+1": {"nearest_atoms_Å": {"Sb": [2.93, 2.93, 2.95, 2.95]}, "guest_off_its_site_Å": 0.02, "largest_move_of_a_host_atom_Å": 0.31, "the_cell's_moment_μB": 1, "moment_on_the_guest_μB": 0.05, "highest_filled_orbital": {"eV": 0.31, "percent_on_the_guest": 9}, "lowest_empty_orbital": {"eV": 0.87, "percent_on_the_guest": 9}}, "0": {"no_atom_moved_in_this_functional": true, "nearest_atoms_Å": {"Sb": [2.96, 2.96, 2.97, 2.98]}, "guest_off_its_site_Å": 0.05, "largest_move_of_a_host_atom_Å": 0.35, "the_cell's_moment_μB": 0, "highest_filled_orbital": {"eV": 0.5, "percent_on_the_guest": 9}, "lowest_empty_orbital": {"eV": 1.79, "percent_on_the_guest": 4}}}}}, "structure": {"host": {"relaxed_in": "r²SCAN+rVV10", "relaxed_by": "our DFT code", "cell": {"a": 4.338, "c": 6.129}, "sites": [["Ga", "1a", 0, 0, 0], ["Al", "1c", 0.5, 0.5, 0.5], ["Sb", "2g", 0, 0.5, 0.2487]], "starting_structure": "an ordered model of a disordered alloy, made by putting other elements into a structure from the Materials Project or the Crystallography Open Database and relaxing it with the learned potential PET-OMat"}, "defect_in_r²SCAN+rVV10": {"supercell_vectors_Å": [[-4.338, -8.677, -6.129], [4.338, -8.677, 6.129], [-8.677, 4.338, 6.129]], "the_16_nearest_atoms_from_the_guest_by_charge_Å": {"+2": [["Sb", 0.0, 2.34, 1.71], ["Sb", -0.01, -2.33, 1.73], ["Sb", -2.37, 0.01, -1.69], ["Sb", 2.38, 0.02, -1.68], ["Al", -0.01, -4.37, -0.01], ["Ga", 2.15, -2.23, -3.08], ["Al", 0.0, 4.39, -0.02], ["Al", 4.39, 0.01, 0.08], ["Ga", -2.17, -2.22, -3.11], ["Ga", 2.16, 2.26, -3.09], ["Al", -4.4, 0.0, 0.07], ["Ga", -2.17, 2.25, -3.1], ["Ga", 2.24, -2.14, 3.13], ["Ga", 2.24, 2.15, 3.14], ["Ga", -2.26, -2.15, 3.14], ["Ga", -2.24, 2.17, 3.14]], "+1": [["Sb", -0.02, 2.37, 1.73], ["Sb", -0.03, -2.39, 1.71], ["Sb", 2.38, -0.04, -1.73], ["Sb", -2.38, -0.05, -1.73], ["Al", -0.03, 4.34, -0.03], ["Al", 4.35, -0.03, 0.05], ["Ga", 2.15, 2.19, -3.13], ["Al", -0.01, -4.39, -0.02], ["Ga", 2.21, 2.15, 3.13], ["Al", -4.4, -0.05, 0.0], ["Ga", -2.21, 2.18, -3.13], ["Ga", 2.2, -2.21, 3.12], ["Ga", -2.26, 2.15, 3.12], ["Ga", 2.16, -2.27, -3.12], ["Ga", -2.26, -2.21, 3.12], ["Ga", -2.21, -2.27, -3.14]], "0": [["Sb", -2.4, -0.02, -1.75], ["Sb", -0.06, -2.42, 1.72], ["Sb", -0.05, 2.42, 1.73], ["Sb", 2.4, 0.0, -1.78], ["Al", 4.32, 0.02, 0.03], ["Al", -0.06, 4.34, -0.02], ["Al", -0.02, -4.36, -0.02], ["Ga", 2.16, -2.21, 3.11], ["Al", -4.4, -0.02, -0.04], ["Ga", 2.17, 2.23, 3.13], ["Ga", 2.16, -2.23, -3.14], ["Ga", 2.15, 2.22, -3.16], ["Ga", -2.27, 2.2, 3.11], ["Ga", -2.25, 2.2, -3.14], ["Ga", -2.27, -2.2, 3.12], ["Ga", -2.25, -2.23, -3.15]]}}}, "notes": {"on all the methods": ["Charges from +2 to −2 were calculated, in a supercell of 48 atoms whose images lie 11.5 Å apart. There, at one mean-value k-point, away from Γ, VASP relaxed 38 defect structures with PBEsol, and then, with r²SCAN+rVV10, the best at each charge that the defect held. A relaxation stops, often at its first step in the second functional, once it is predicted to gain under 4 meV more in the first or 8 meV in the second (16 after its first step), and that gain is counted. One that runs out of steps may have up to 50 meV left. The size correction (after Kumagai and Oba) uses a static permittivity of 13.6. Of the structures in PBEsol, 12 began from random distortions, at charges of +2, +1 and 0. Where PBEsol left other forms near the best there, the lowest few were relaxed in r²SCAN+rVV10 too. Last, six in PBEsol began from the best structure of a nearby charge. That stage found no clearly lower state that is counted.", "Spin–orbit coupling is left out, and could move a level in the 6p shell of Bi by half an eV or more, though hardly one in its 6s shell. That near the valence-band top, and at so high a charge, (+2/+1) may not lie in the gap at all, given the error of the correction for the cell's size.", "Only the nearest neighbours are listed, so longer bonds may be left out.", "Every value leaves out spin–orbit coupling, which in r²SCAN+rVV10 narrows the host's gap by 0.21 eV (28%).", "The host was relaxed with its symmetry kept. On a coarser k-mesh that both codes took, VASP's gap with the supercell's PAW files differs from our DFT code's in HSE06 by +0.032 eV (+2.9%), and in DD-RSH-CAM by +0.132 eV (+11.2%). The conduction-band bottom is set by our DFT code's gap, so depths below it from VASP's cells would change by as much against VASP's own.", "DD-RSH-CAM's share of exact exchange comes from the electronic permittivity in r²SCAN, and wasn't made self-consistent. Fitted to the screening in the random-phase approximation on r²SCAN's bands, its inverse range is 1.15 Å⁻¹.", "The search can still miss a lower structure. In 91 settled defects of a random sample, twelve further random starting structures at each charge that they held lowered the least energy at some Fermi level by over 0.1 eV in 11, in r²SCAN's first supercell. The median of those falls was 0.4 eV (17% of the gap), and the largest 1.9 eV. Counting unstable charges too, 27 of 424 states fell by over 0.1 eV. This record's values include no such further random structures.", "To scale any error here, 0.1 eV is 9.1% of this crystal's gap in HSE06. The tests and other runs of ours that the methods' notes cite mostly used earlier builds of the programs."], "on r²SCAN+rVV10": ["Aligned by the mean electrostatic potential, HSE06's valence-band top lies 0.23 eV below r²SCAN+rVV10's, and its conduction-band bottom 0.13 eV above r²SCAN+rVV10's, whose gap is 0.73 eV with the supercell's settings. Unless it is said below, a deep level stays put while those edges move, so its depth changes by that edge's shift.", "With r²SCAN+rVV10, VASP also relaxed the states that are stable or nearly so in a larger supercell, of 96 atoms whose images lie 15.0 Å apart, and corrected them likewise. That changed their energies by −0.04 eV at +2, −0.02 eV at +1 and 0.00 eV at 0. In that cell they and the perfect crystal were last relaxed with four k-points in place of one, which by itself changed their energies by up to 0.06 eV. The results include those changes, while the structures and the relaxation that follows a capture are the first cell's. Any other charge takes the change of the nearest one that was repeated. Counting from the valence-band top, the first cell alone gave (+2/+1) at 0.15 eV; (+1/0) at 0.60 eV.", "At a charge of +2, it has 4 Sb at 2.91 Å, where Al had 4 Sb at 2.66 Å. At a charge of +1, with one unpaired electron and 74% of the atoms' spin on four Sb, it has 4 Sb at 2.94 Å, where Al had 4 Sb at 2.66 Å. At a charge of 0, it has 4 Sb at 2.98 Å, where Al had 4 Sb at 2.66 Å.", "These energies put the crystal 4 meV per atom above its competing phases of other formulas, which is within the functional's error, so it is taken as level with them, which narrows the chemical potentials' range or fixes them.", "At a charge of 0 the defect can capture a hole from the valence-band top, which frees 0.62 eV. The atoms then move, by 1.8 amu^½ Å in mass-weighted distance, and give 0.07 eV to phonons, so the emission peaks at 0.55 eV. They relax too little within the cell for the phonons' energy to be told from noise, but by a classical estimate the band is 0.14 eV wide at half its height at 300 K. As it came, that energy is 24 meV, for a Huang–Rhys factor of 2.8, which is only for information. The two states' parabolas cross 1.1 eV up, which is the classical barrier to capture without light. Any error in HSE06's gap passes into these energies. With so little relaxation the barrier can't be told from noise either. In our tests of an earlier version of this method in GaN, emission peaks were 0.15 to 0.9 eV too low, or 4 to 26% of its gap.", "The level (+2/+1) lies inside r²SCAN's own valence band, and would leave the gap if it moved with that edge to HSE06's.", "The chemical potentials rest on energies at 0 K in r²SCAN+rVV10, by our DFT code, of the elements, the host and any competing phases, each relaxed within its symmetry and searched for lower magnetic states in small cells. Those phases were picked from lists of known and predicted crystals by earlier calculations and learned potentials' estimates, so one may have been missed. Unmeasured cells that seem to be only the host with a little of the guest weren't counted.", "The formation energy depends only on the difference between the two chemical potentials, and other pairs may give the same.", "The potentials depend on a compound of which our lists have no measured structure. If it isn't really so stable, the defect would usually cost less."], "on HSE06": ["Our DFT code then relaxed the perfect cell and five of the defect's structures in HSE06, on the same lattice but without dispersion forces. The perfect cell's atoms moved by up to 0.01 Å, which gained 0.00 eV, and the defect's structures were given the same moves beforehand. The valence-band top and the gap of 1.09 eV are HSE06's by our DFT code for the crystal's own cell, whose atoms were relaxed likewise, but on a k-mesh and with its symmetry kept. That hardly changed the gap.", "At each structure's end our DFT code searched for a lower electronic state, with the net spin free. The atoms were held in that search, so it can miss a state that is lower only once they have moved. For the states that count it found none more than 0.03 eV lower.", "With r²SCAN+rVV10, VASP also relaxed the states that are stable or nearly so in a larger supercell, of 96 atoms whose images lie 15.0 Å apart, and corrected them likewise. That changed their energies by −0.04 eV at +2, −0.02 eV at +1 and 0.00 eV at 0. In that cell they and the perfect crystal were last relaxed with four k-points in place of one, which by itself changed their energies by up to 0.06 eV. HSE06 wasn't run in that cell, and its energies at those charges are given the same changes. Any other charge takes the change of the nearest one that was repeated.", "As the Fermi level rises through the gap, the defect's charge goes from +2 to +1, then 0. (+2/+1) lies 0.17 eV above the valence-band top and 0.92 eV below the conduction-band bottom. (+1/0) lies 0.59 eV above the valence-band top and 0.50 eV below the conduction-band bottom. No negative state was found to be stable in the gap.", "Counting from the valence-band top, the study from r²SCAN+rVV10's energies, in the same gap, has (+2/+1) at 0.17 eV; (+1/0) at 0.62 eV.", "At a charge of +2, it has 4 Sb at 2.88 Å, where Al had 4 Sb at 2.66 Å. At a charge of +1, with one unpaired electron and 62% of the atoms' spin on four Sb, it has 4 Sb at 2.94 Å, where Al had 4 Sb at 2.66 Å. At a charge of 0, it has 4 Sb at 2.97 Å, where Al had 4 Sb at 2.66 Å.", "The defect's own relaxation in HSE06 gained 0.00 eV at +2, 0.00 eV at +1, 0.00 eV at 0, 0.02 eV at −1 and 0.01 eV at −2.", "At a charge of 0 the defect can capture a hole from the valence-band top, which frees 0.59 eV. The atoms then move, by 1.8 amu^½ Å in mass-weighted distance, and give 0.08 eV to phonons, so the emission peaks at 0.51 eV. They relax too little within the cell for the phonons' energy to be told from noise, but by a classical estimate the band is 0.15 eV wide at half its height at 300 K. As it came, that energy is 24 meV, for a Huang–Rhys factor of 3.5, which is only for information. The two states' parabolas cross 0.78 eV up, which is the classical barrier to capture without light. Any error in HSE06's gap passes into these energies. With so little relaxation the barrier can't be told from noise either. This hybrid's light, as it's calculated here, wasn't checked against measurement."], "on DD-RSH-CAM": ["Our DFT code then relaxed the perfect cell and five of the defect's structures in DD-RSH-CAM, on the same lattice but without dispersion forces. The perfect cell's atoms moved by up to 0.02 Å, which gained 0.02 eV, and the defect's structures were given the same moves beforehand. The valence-band top and the gap of 1.16 eV are DD-RSH-CAM's by our DFT code for the crystal's own cell, whose atoms were relaxed likewise, but on a k-mesh and with its symmetry kept. That narrowed the gap by 0.01 eV. DD-RSH-CAM's share of exact exchange falls from 100% at short range to 8% at long range, which is the inverse of the crystal's electronic permittivity, and is half way between at 0.4 Å.", "At each structure's end our DFT code searched for a lower electronic state, with the net spin free. The atoms were held in that search, so it can miss a state that is lower only once they have moved. For the states that count it found none more than 0.03 eV lower.", "With r²SCAN+rVV10, VASP also relaxed the states that are stable or nearly so in a larger supercell, of 96 atoms whose images lie 15.0 Å apart, and corrected them likewise. That changed their energies by −0.04 eV at +2, −0.02 eV at +1 and 0.00 eV at 0. In that cell they and the perfect crystal were last relaxed with four k-points in place of one, which by itself changed their energies by up to 0.06 eV. DD-RSH-CAM wasn't run in that cell, and its energies at those charges are given the same changes. Any other charge takes the change of the nearest one that was repeated.", "As the Fermi level rises through the gap, the defect's charge goes from +2 to +1, then 0. (+2/+1) lies 0.19 eV above the valence-band top and 0.97 eV below the conduction-band bottom. (+1/0) lies 0.60 eV above the valence-band top and 0.56 eV below the conduction-band bottom. No negative state was found to be stable in the gap (though the crossing (0/−1) lies only 0.46 eV inside the conduction band).", "Counting from the valence-band top, the study from r²SCAN+rVV10's energies, in HSE06's gap of 1.1 eV, has (+2/+1) at 0.17 eV; (+1/0) at 0.62 eV. That puts (+2/+1) 0.92 eV and (+1/0) 0.47 eV below HSE06's conduction-band bottom.", "At a charge of +2, it has 4 Sb at 2.90 Å, where Al had 4 Sb at 2.65 Å. At a charge of +1, with one unpaired electron and 60% of the atoms' spin on four Sb, it has 4 Sb at 2.94 Å, where Al had 4 Sb at 2.65 Å. At a charge of 0, it has 4 Sb at 2.97 Å, where Al had 4 Sb at 2.65 Å.", "At a charge of −2 it can rearrange, but the best such structure that was found misses being stable by 0.65 eV where it comes nearest: it has 1 Al at 2.89 Å and 4 Sb at 2.96 to 3.46 Å, where Al had 4 Sb at 2.65 Å, and lies 1.2 Å off the site, and one Sb atom has moved 1.2 Å away from the defect's site.", "The defect's own relaxation in DD-RSH-CAM gained 0.00 eV at +2, 0.00 eV at +1, 0.00 eV at 0, 0.01 eV at −1 and 0.01 eV at −2.", "At a charge of 0 the defect can capture a hole from the valence-band top, which frees 0.60 eV. The atoms then move, by 1.8 amu^½ Å in mass-weighted distance, and give 0.08 eV to phonons, so the emission peaks at 0.52 eV. They relax too little within the cell for the phonons' energy to be told from noise, but by a classical estimate the band is 0.15 eV wide at half its height at 300 K. As it came, that energy is 25 meV, for a Huang–Rhys factor of 3.3, which is only for information. The two states' parabolas cross 0.82 eV up, which is the classical barrier to capture without light. Any error in DD-RSH-CAM's gap passes into these energies. With so little relaxation the barrier can't be told from noise either. This hybrid's light, as it's calculated here, wasn't checked against measurement."]}, "run_times": ["HSE06 single point, with a search for lower states, in our DFT code, 2 runs (48 atoms): 128 to 345 s each on 8 vCPUs (AMD EPYC, Intel Xeon).", "HSE06 relaxation, with a search for lower states, in our DFT code, 6 runs (48 atoms): 73 to 482 s each on 8 vCPUs (AMD EPYC, Intel Xeon).", "HSE06 band edges of the host in our DFT code (4 atoms): 7 s on 16 vCPUs (AMD EPYC).", "HSE06 relaxation of the host's own cell in our DFT code (4 atoms): 20 s on 8 vCPUs (Intel Xeon).", "HSE06 band edges of the host in our DFT code (4 atoms): 28 s on 8 vCPUs (Intel Xeon).", "DD-RSH-CAM single point, with a search for lower states, in our DFT code, 2 runs (48 atoms): 149 to 197 s each on 8 vCPUs (AMD EPYC).", "DD-RSH-CAM relaxation, with a search for lower states, in our DFT code, 6 runs (48 atoms): 109 to 568 s each on 8 vCPUs (AMD EPYC, Intel Xeon).", "DD-RSH-CAM band edges of the host in our DFT code (4 atoms): 7 s on 16 vCPUs (AMD EPYC).", "DD-RSH-CAM relaxation of the host's own cell in our DFT code (4 atoms): 11 s on 8 vCPUs (AMD EPYC).", "DD-RSH-CAM band edges of the host in our DFT code (4 atoms): 43 s on 8 vCPUs (Intel Xeon).", "HSE06 single point of a reference in our DFT code, 2 runs (1 to 2 atoms): 11 to 16 s each on 8 vCPUs (AMD EPYC).", "r²SCAN+rVV10 single point, with a search for lower states, in our DFT code, 4 runs (48 atoms): 51 to 190 s each on 8 vCPUs (AMD EPYC, Intel Xeon).", "r²SCAN+rVV10 single point of a reference in our DFT code, 2 runs (1 to 2 atoms): 4 to 13 s each on 8 vCPUs (AMD EPYC, Intel Xeon).", "G₀W₀ of the host in our DFT code (4 atoms): 18 s on 16 vCPUs (Intel Xeon).", "G₀W₀ of a doped supercell in our DFT code, 2 runs (48 atoms): 60 to 61 s each on 16 vCPUs (AMD EPYC)."]}